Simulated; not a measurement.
{"formula": "Na2Mg3H8", "space_group": "C2/m", "property": "orbital make-up of the electronic states", "method": {"name": "r²SCAN, with Löwdin's projections of the states", "program": "our DFT code", "known_error": "In our tests on 61 crystals, our DFT code and VASP agreed within 0.05 eV on a centre and 1 point on a share nine times in ten, but another choice of orbitals often changes a share by 10 to 60% of itself, and typically moves a centre by 0.1 eV, or by 0.3 for an early metal's d and 0.7 for a metal's p."}, "notes": ["Our DFT code projects the states on free atoms' orbitals, made orthogonal by Löwdin's method, and our own script averages over energy, so counts and shares are approximate.", "A shell's centre is the mean energy of the middle 80% of its filled states, over all its element's atoms, and its marks are the means around their 10% and 90% points. Its count includes its share of the bonds, so a formally empty shell has one too.", "Energies are from the valence-band top, and states are counted down to −12 eV. A shell may have gaps between its marks, so its centre is a mean and needn't be a level. Weight in a distant band can pull a mark far out, and the centre too.", "The shares of the highest filled and the lowest empty state are means over any states that are degenerate with them. Those within 0.3 eV can differ, since a flatter band nearby can outweigh that state.", "The remaining notes are on the crystal's structure and ground state.", "The gap in r²SCAN is typically 20 to 30% too narrow, by our tests."], "caution": "Some of these results are doubtful; see the notes after them.", "values": {"filled_shells": {"H 1s": {"electrons_per_atom": 1.7, "centre_eV": -1.57, "lower_mark_eV": -4.0, "upper_mark_eV": -0.3}}, "shares_within_0.3_eV_of_the_valence_band_top_percent": {"H 1s": 96, "the rest": 4}, "shares_within_0.3_eV_of_the_conduction_band_bottom_percent": {"H 1s": 7, "the rest": 93}, "shares_of_the_highest_filled_state_percent": {"H 1s": 98, "the rest": 2}, "shares_of_the_lowest_empty_state_percent": {"H 1s": 2, "the rest": 98}}, "structure": {"cell": {"a": 10.968, "b": 6.069, "c": 5.086, "beta": 110.7}, "sites": [["Na", "4i", 0.2837, 0, 0.8465], ["Mg", "2a", 0, 0, 0], ["Mg", "4h", 0, 0.2612, 0.5], ["H", "4i", 0.0961, 0, 0.413], ["H", "4i", 0.3944, 0, 0.5513], ["H", "8j", 0.1037, 0.2175, 0.8925]], "relaxed_in": "r²SCAN", "starting_structure": "a calculated one from the Alexandria database"}, "ground_state": {"method": "r²SCAN", "program": "our DFT code", "energy_above_hull_meV_per_atom": 9, "magnetic_order": "none"}, "notes_on_the_results": {"notes": ["The rest of the states lies in shells that aren't named, such as most elements' outer s, or in no orbital, as between the atoms. At the conduction-band bottom it is so large that the named shells are a poor description. Most metals' empty p shells aren't projected on, so their neighbours' counts and shares take in part of that weight."]}, "run_times": {"this_property": ["Our DFT code, r²SCAN single point with density of states (13 atoms, 150 k-points, 1,452-point k-mesh for the density of states): 10 s on 16 vCPUs (AMD EPYC)."]}}